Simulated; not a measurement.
{"series": "Wet etching by HF, with 3 further water molecules: Si–H, with OH or GeH₃ on the centre", "what_changes": "the number of GeH₃ groups on the centre", "about": "These values are gathered from the members' own records, and the series may have further members that aren't given here. A pair of members is compared in the methods that have both. The methods disagree on it if two put it in opposite orders, each by more than any stated margin, and it's otherwise too close to tell if one is within that margin. Signs are counted likewise. A percentage is null where the mean size is within the margin. Agreement between methods doesn't show that they're right.", "quantities": [{"quantity": "the free-energy barrier at 25 °C, in kJ/mol, as the largest rise from the separate reactants, their complex or an intermediate", "methods_and_checks": ["Each cluster is a free molecule, whose name gives the bond that breaks after a dash, or as atoms 1 and 2 of its SMILES, and one step's rate isn't a film's etch rate. The functionals' values are def2-TZVPD single points by PySCF 2.15.1, in SMD water unless another continuum is named, on B3LYP-D4's structures, which a learned potential proposed, and with B3LYP-D4's vibrations. Any CCSD(T) is Psi4 1.11's DLPNO, with MP2's correction to the basis limit and ωB97M-V's solvation. The separate reactants are the cluster alone, and the etchant with its waters, each at 1 mol/L but for water, which is pure. Every method's barrier is along the path whose top is the lowest found by ωB97M-V, though it may start from a minimum beside that path, and every method's highest free energy is on that same path, which needn't be the lowest by the other methods. These calculations missed their check against measurements. ωB97M-V's barriers are 13 kJ/mol (17%) off on average for molecules in water, and order 49 of 53 clearly different pairs rightly, but its differences are about as far off as the measured ones are large. Against films' etch rates it's 27 kJ/mol (30%) off for Si, Ge and their compounds, and 44 (54%) too low for metals' oxides. It orders only 24 of 35 clear pairs of films rightly, and wrongly makes nitride faster than silica in dilute HF, and Ge slower than Si in H₂O₂."], "members": [{"member": "Si(OH)₃–H", "note": "Associative.", "ωB97M-V": 72.1, "PBE0-D3(BJ)": 65.7, "r²SCAN-D4": 50.8, "LC-ωPBE-D3(BJ)": 75.8, "CCSD(T)": 77.0, "ωB97M-V in C-PCM": 77.9}, {"member": "Si(GeH₃)(OH)₂–H", "note": "Associative. Its record lists a doubt.", "ωB97M-V": 68.7, "PBE0-D3(BJ)": 60.9, "r²SCAN-D4": 46.0, "LC-ωPBE-D3(BJ)": 72.4, "CCSD(T)": 75.8, "ωB97M-V in C-PCM": 68.7}, {"member": "Si(GeH₃)₂(OH)–H", "note": "Associative.", "ωB97M-V": 69.7, "PBE0-D3(BJ)": 63.3, "r²SCAN-D4": 51.4, "LC-ωPBE-D3(BJ)": 72.2, "ωB97M-V in C-PCM": 74.6}, {"member": "Si(GeH₃)₃–H", "note": "Associative.", "ωB97M-V": 87.1, "PBE0-D3(BJ)": 84.9, "r²SCAN-D4": 81.5, "LC-ωPBE-D3(BJ)": 92.5, "ωB97M-V in C-PCM": 104.1}], "agreement": {"margin": 4.0, "all methods": {"on_each_member's_sign": {"agree": 4, "disagree": 0}, "on_each_pair's_order": {"agree": 3, "disagree": 0, "too_close_to_tell": 3}}, "PBE0-D3(BJ) against ωB97M-V": {"on_each_member's_sign": {"agree": 4, "disagree": 0}, "on_each_pair's_order": {"agree": 3, "disagree": 0, "too_close_to_tell": 3}, "mean_difference": -5.7, "mean_absolute_difference_as_percent_of_the_mean_size": 7.7, "mean_absolute_difference_in_changes_between_members_as_percent_of_their_mean_size": 29.2}, "r²SCAN-D4 against ωB97M-V": {"on_each_member's_sign": {"agree": 4, "disagree": 0}, "on_each_pair's_order": {"agree": 3, "disagree": 0, "too_close_to_tell": 3}, "mean_difference": -17.0, "mean_absolute_difference_as_percent_of_the_mean_size": 22.8, "mean_absolute_difference_in_changes_between_members_as_percent_of_their_mean_size": 94.3}, "LC-ωPBE-D3(BJ) against ωB97M-V": {"on_each_member's_sign": {"agree": 4, "disagree": 0}, "on_each_pair's_order": {"agree": 3, "disagree": 0, "too_close_to_tell": 3}, "mean_difference": 3.83, "mean_absolute_difference_as_percent_of_the_mean_size": 5.1, "mean_absolute_difference_in_changes_between_members_as_percent_of_their_mean_size": 15.1}, "ωB97M-V in C-PCM against ωB97M-V": {"on_each_member's_sign": {"agree": 4, "disagree": 0}, "on_each_pair's_order": {"agree": 3, "disagree": 0, "too_close_to_tell": 3}, "mean_difference": 6.93, "mean_absolute_difference_as_percent_of_the_mean_size": 9.3, "mean_absolute_difference_in_changes_between_members_as_percent_of_their_mean_size": 90.1}, "CCSD(T) against ωB97M-V": {"on_each_member's_sign": {"agree": 2, "disagree": 0}, "on_each_pair's_order": {"agree": 0, "disagree": 0, "too_close_to_tell": 1}, "mean_difference": 6.0, "mean_absolute_difference_as_percent_of_the_mean_size": 8.5, "mean_absolute_difference_in_changes_between_members_as_percent_of_their_mean_size": null}}}, {"quantity": "the path's highest free energy above the separate reactants at 25 °C, in kJ/mol", "methods_and_checks": ["Each cluster is a free molecule, whose name gives the bond that breaks after a dash, or as atoms 1 and 2 of its SMILES, and one step's rate isn't a film's etch rate. The functionals' values are def2-TZVPD single points by PySCF 2.15.1, in SMD water unless another continuum is named, on B3LYP-D4's structures, which a learned potential proposed, and with B3LYP-D4's vibrations. Any CCSD(T) is Psi4 1.11's DLPNO, with MP2's correction to the basis limit and ωB97M-V's solvation. The separate reactants are the cluster alone, and the etchant with its waters, each at 1 mol/L but for water, which is pure. Every method's barrier is along the path whose top is the lowest found by ωB97M-V, though it may start from a minimum beside that path, and every method's highest free energy is on that same path, which needn't be the lowest by the other methods. These calculations missed their check against measurements. ωB97M-V's barriers are 13 kJ/mol (17%) off on average for molecules in water, and order 49 of 53 clearly different pairs rightly, but its differences are about as far off as the measured ones are large. Against films' etch rates it's 27 kJ/mol (30%) off for Si, Ge and their compounds, and 44 (54%) too low for metals' oxides. It orders only 24 of 35 clear pairs of films rightly, and wrongly makes nitride faster than silica in dilute HF, and Ge slower than Si in H₂O₂."], "members": [{"member": "Si(OH)₃–H", "ωB97M-V": 72.1, "PBE0-D3(BJ)": 65.7, "r²SCAN-D4": 50.8, "LC-ωPBE-D3(BJ)": 75.8, "CCSD(T)": 77.0, "ωB97M-V in C-PCM": 77.9}, {"member": "Si(GeH₃)(OH)₂–H", "ωB97M-V": 68.7, "PBE0-D3(BJ)": 60.9, "r²SCAN-D4": 46.0, "LC-ωPBE-D3(BJ)": 72.4, "CCSD(T)": 75.8, "ωB97M-V in C-PCM": 68.7}, {"member": "Si(GeH₃)₂(OH)–H", "ωB97M-V": 69.7, "PBE0-D3(BJ)": 63.3, "r²SCAN-D4": 51.4, "LC-ωPBE-D3(BJ)": 72.2, "ωB97M-V in C-PCM": 74.6}, {"member": "Si(GeH₃)₃–H", "ωB97M-V": 87.1, "PBE0-D3(BJ)": 84.9, "r²SCAN-D4": 81.5, "LC-ωPBE-D3(BJ)": 92.5, "ωB97M-V in C-PCM": 104.1}], "agreement": {"margin": 4.0, "all methods": {"on_each_member's_sign": {"agree": 4, "disagree": 0}, "on_each_pair's_order": {"agree": 3, "disagree": 0, "too_close_to_tell": 3}}, "PBE0-D3(BJ) against ωB97M-V": {"on_each_member's_sign": {"agree": 4, "disagree": 0}, "on_each_pair's_order": {"agree": 3, "disagree": 0, "too_close_to_tell": 3}, "mean_difference": -5.7, "mean_absolute_difference_as_percent_of_the_mean_size": 7.7, "mean_absolute_difference_in_changes_between_members_as_percent_of_their_mean_size": 29.2}, "r²SCAN-D4 against ωB97M-V": {"on_each_member's_sign": {"agree": 4, "disagree": 0}, "on_each_pair's_order": {"agree": 3, "disagree": 0, "too_close_to_tell": 3}, "mean_difference": -17.0, "mean_absolute_difference_as_percent_of_the_mean_size": 22.8, "mean_absolute_difference_in_changes_between_members_as_percent_of_their_mean_size": 94.3}, "LC-ωPBE-D3(BJ) against ωB97M-V": {"on_each_member's_sign": {"agree": 4, "disagree": 0}, "on_each_pair's_order": {"agree": 3, "disagree": 0, "too_close_to_tell": 3}, "mean_difference": 3.83, "mean_absolute_difference_as_percent_of_the_mean_size": 5.1, "mean_absolute_difference_in_changes_between_members_as_percent_of_their_mean_size": 15.1}, "ωB97M-V in C-PCM against ωB97M-V": {"on_each_member's_sign": {"agree": 4, "disagree": 0}, "on_each_pair's_order": {"agree": 3, "disagree": 0, "too_close_to_tell": 3}, "mean_difference": 6.93, "mean_absolute_difference_as_percent_of_the_mean_size": 9.3, "mean_absolute_difference_in_changes_between_members_as_percent_of_their_mean_size": 90.1}, "CCSD(T) against ωB97M-V": {"on_each_member's_sign": {"agree": 2, "disagree": 0}, "on_each_pair's_order": {"agree": 0, "disagree": 0, "too_close_to_tell": 1}, "mean_difference": 6.0, "mean_absolute_difference_as_percent_of_the_mean_size": 8.5, "mean_absolute_difference_in_changes_between_members_as_percent_of_their_mean_size": null}}}, {"quantity": "the free energy of the whole reaction with the neutral reagent, between separate molecules with no explicit water at 25 °C, in kJ/mol", "methods_and_checks": ["Each cluster is a free molecule, whose name gives the bond that breaks after a dash, or as atoms 1 and 2 of its SMILES, and one step's rate isn't a film's etch rate. The functionals' values are def2-TZVPD single points by PySCF 2.15.1, in SMD water unless another continuum is named, on B3LYP-D4's structures, which a learned potential proposed, and with B3LYP-D4's vibrations. Any CCSD(T) is Psi4 1.11's DLPNO, with MP2's correction to the basis limit and ωB97M-V's solvation. The separate reactants are the cluster alone, and the etchant with its waters, each at 1 mol/L but for water, which is pure.", "Against eight measured equilibria, ωB97M-V's net reactions are 28 kJ/mol (109%) too favourable for the four in which HF replaces a borate's OH, and 6 (47%) off on average for the rest.", "Against the NBS tables (Wagman et al., J. Phys. Chem. Ref. Data 11, Suppl. 2, 1982), ωB97M-V in SMD hydrates a lone HF 14 kJ/mol (43%) too weakly, and a water 4 kJ/mol (16%) too strongly, which by itself makes the side with HF too high."], "members": [{"member": "Si(OH)₃–H", "ωB97M-V": -122.5, "PBE0-D3(BJ)": -114.7, "r²SCAN-D4": -131.7, "LC-ωPBE-D3(BJ)": -117.7, "CCSD(T)": -122.8, "ωB97M-V in C-PCM": -127.5}, {"member": "Si(GeH₃)(OH)₂–H", "ωB97M-V": -126.3, "PBE0-D3(BJ)": -116.8, "r²SCAN-D4": -133.7, "LC-ωPBE-D3(BJ)": -120.7, "CCSD(T)": -124.4, "ωB97M-V in C-PCM": -130.4}, {"member": "Si(GeH₃)₂(OH)–H", "ωB97M-V": -109.9, "PBE0-D3(BJ)": -98.8, "r²SCAN-D4": -114.3, "LC-ωPBE-D3(BJ)": -104.0, "CCSD(T)": -106.7, "ωB97M-V in C-PCM": -113.0}, {"member": "Si(GeH₃)₃–H", "ωB97M-V": -71.2, "PBE0-D3(BJ)": -61.1, "r²SCAN-D4": -76.3, "LC-ωPBE-D3(BJ)": -65.2, "CCSD(T)": -68.4, "ωB97M-V in C-PCM": -73.5}], "agreement": {"margin": 4.0, "all methods": {"on_each_member's_sign": {"agree": 4, "disagree": 0}, "on_each_pair's_order": {"agree": 5, "disagree": 0, "too_close_to_tell": 1}}, "PBE0-D3(BJ) against ωB97M-V": {"on_each_member's_sign": {"agree": 4, "disagree": 0}, "on_each_pair's_order": {"agree": 5, "disagree": 0, "too_close_to_tell": 1}, "mean_difference": 9.63, "mean_absolute_difference_as_percent_of_the_mean_size": 9.0, "mean_absolute_difference_in_changes_between_members_as_percent_of_their_mean_size": 5.9}, "r²SCAN-D4 against ωB97M-V": {"on_each_member's_sign": {"agree": 4, "disagree": 0}, "on_each_pair's_order": {"agree": 5, "disagree": 0, "too_close_to_tell": 1}, "mean_difference": -6.52, "mean_absolute_difference_as_percent_of_the_mean_size": 6.1, "mean_absolute_difference_in_changes_between_members_as_percent_of_their_mean_size": 9.4}, "LC-ωPBE-D3(BJ) against ωB97M-V": {"on_each_member's_sign": {"agree": 4, "disagree": 0}, "on_each_pair's_order": {"agree": 5, "disagree": 0, "too_close_to_tell": 1}, "mean_difference": 5.57, "mean_absolute_difference_as_percent_of_the_mean_size": 5.2, "mean_absolute_difference_in_changes_between_members_as_percent_of_their_mean_size": 2.2}, "CCSD(T) against ωB97M-V": {"on_each_member's_sign": {"agree": 4, "disagree": 0}, "on_each_pair's_order": {"agree": 5, "disagree": 0, "too_close_to_tell": 1}, "mean_difference": 1.9, "mean_absolute_difference_as_percent_of_the_mean_size": 1.9, "mean_absolute_difference_in_changes_between_members_as_percent_of_their_mean_size": 6.4}, "ωB97M-V in C-PCM against ωB97M-V": {"on_each_member's_sign": {"agree": 4, "disagree": 0}, "on_each_pair's_order": {"agree": 5, "disagree": 0, "too_close_to_tell": 1}, "mean_difference": -3.62, "mean_absolute_difference_as_percent_of_the_mean_size": 3.4, "mean_absolute_difference_in_changes_between_members_as_percent_of_their_mean_size": 5.1}}}]}